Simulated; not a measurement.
{"material": "amorphous SiO₂/largely crystalline HfO₂ with an oxide layer of 75% Ce and 25% Tc", "family": "dipole layers between amorphous silica and largely crystalline hafnia", "design": {"dopant": "Ce", "codopant": "Tc", "share": 25}, "added_cations_1e14_per_cm2": {"Ce": 5.44, "Tc": 1.81}, "method": "Learned potentials made this structure. NEP89 quenched the two films, and PET-MAD relaxed them, and then, with every mass set to 25 u, melted the middle of the stack at 5000 K, held it at 3200 K for 4.5 ps, cooled it to 1400 K in 9 ps and then to 100 K, and relaxed it. r²SCAN at 500 eV (PAW, Γ point, dipole correction) then relaxed it for up to 12 steps, towards 0.12 eV/Å. Atoms tagged 0 stayed where the potentials put them, and those tagged 2 moved as one body. The undoped stacks' and crystalline oxides' values were calculated beforehand in the DFT code, with the same PAW files. A threshold shift is the vacuum step of a blank, which is the same stack with a layer of HfO₂, less this stack's. In trials with Tc alone, no chain of bonds joined the silica to the hafnia in 8 of 11 cells. The shift of such a cell is that of two separate faces with the oxide between them, and not of a bonded gate stack.", "check_against_measurements": "This method missed its check: for six elements, differences between mean shifts were 0.32 V off, where 0.25 was allowed and predicting no change gives 0.44. That supports a large change's direction, and not its size. The other quantities are unchecked. No measured shift was compared for Ce. No measured shift was compared for Tc.", "limits": "There is no silicon channel, gate metal or fixed charge, and the layer was put at the interface by hand. The potentials have no explicit long-range electrostatics. PET-MAD's energies favour large dipoles more than r²SCAN's do, so it probably exaggerates differences between layers. The slab's free faces can set its gap. The melt's height is fixed by an assumed volume for each oxide, which the added thickness mostly repeats.", "note": "This is one small glass. Its step scatters from glass to glass by 0.6 to 1.2 V, depending on the layer, so only the mean of many is a prediction. A state's shares are as the DFT code divides it among the atoms, and another division would give other shares.", "zero_of_the_shifts": "The blank only adds HfO₂ to HfO₂, which should shift nothing, yet its vacuum step lies 0.26 ± 0.05 V from that of the stack with no layer, for an unknown cause. So the zero of these shifts is unsure by about that much, and those from the blank were mostly more negative than the measured ones.", "threshold_shift_of_all_cells_V": {"mean": -0.52, "standard_error": 0.061, "cells": 114, "mean_from_the_stack_with_no_layer": -0.253}, "r2SCAN": {"vacuum_step_hafnia_less_silica_eV": -0.719, "slab_gap_eV": 1.598, "highest_filled_state_shares": {"O": 0.94, "Si": 0.0, "Hf": 0.05, "Ce": 0.01, "Tc": 0.0}, "lowest_empty_state_shares": {"O": 0.04, "Si": 0.0, "Hf": 0.0, "Ce": 0.94, "Tc": 0.01}, "threshold_shift_V": -0.983, "largest_force_left_eV_per_angstrom": 0.737, "dopants": {"Ce": {"effective_coordination_number": 4.94, "oxygen_bond_angstrom": 2.219, "share_of_its_oxygens_on_Si": 0.23, "share_of_its_oxygens_on_Hf": 0.54}, "Tc": {"effective_coordination_number": 4.17, "oxygen_bond_angstrom": 1.739, "share_of_its_oxygens_on_Si": 0.11, "share_of_its_oxygens_on_Hf": 0.33}}, "Si_O_Si_bridges": 45, "oxygens_on_one_Si": 6, "O_O_bonds": 0}, "structure_from_the_learned_potentials": {"cell_angstrom": [10.5, 10.5, 30.0], "elements": "O O O O O Si Si Si Si O Si Si O O O O O O O O Si Si O O Si Si O O O O Si O O Si Si O O Si O O Si Si Si Si O Si O O O O O O Si Si O O O Si O O O O O Si O O O O O Si O O Hf O Hf Hf Hf Hf O O O O O O O O O O O Hf O O O O O O O O O O O O O O Hf Hf Hf O O O O O Hf Hf Hf O O O O O Hf Hf Hf Hf Hf Hf O Hf O Hf Hf O O O O O Hf Hf O O Hf O O O Ce O O O Ce Ce O O O O O Ce O O O Ce Tc O O O O Tc O O O O Ce", "tags": "011010011110010011100101011000111100001111111011100001110000000000111001221111211121211221222121121212211212212121211212122122221122111121222112111111111111111111111111111", "positions_angstrom": [[1.5, 6.109, 8.522], [10.025, 1.615, 11.828], [4.576, 5.747, 14.597], [9.453, 1.032, 5.195], [9.779, 6.843, 12.434], [4.208, 8.184, 6.2], [9.647, 2.476, 5.99], [9.213, 5.498, 13.223], [10.387, 8.03, 11.492], [3.718, 9.195, 10.577], [8.272, 4.625, 9.337], [3.072, 6.487, 8.389], [7.533, 4.379, 7.891], [9.826, 4.144, 12.627], [8.498, 3.562, 5.576], [2.8, 2.696, 7.514], [2.451, 1.678, 9.872], [0.915, 3.46, 10.772], [6.874, 7.695, 12.051], [9.347, 2.106, 7.553], [7.524, 4.675, 6.305], [9.959, 3.171, 11.351], [7.769, 8.031, 7.634], [3.298, 4.11, 11.089], [6.704, 9.218, 7.664], [0.004, 6.565, 8.768], [9.481, 5.604, 14.803], [3.265, 4.152, 5.43], [8.193, 6.123, 5.92], [9.105, 8.671, 5.394], [2.356, 2.753, 11.119], [4.832, 4.036, 17.556], [9.129, 0.431, 9.696], [6.158, 0.982, 12.361], [9.963, 10.041, 5.706], [0.976, 9.902, 5.187], [5.645, 8.907, 6.479], [2.952, 1.328, 8.379], [5.426, 0.649, 10.965], [2.599, 1.91, 12.477], [6.828, 6.138, 11.68], [3.008, 8.378, 11.837], [9.131, 0.406, 11.293], [3.881, 5.61, 11.187], [9.717, 5.201, 8.966], [2.338, 2.895, 5.957], [7.733, 0.641, 12.075], [3.799, 6.449, 9.807], [7.49, 5.715, 10.245], [3.351, 7.867, 7.553], [0.69, 3.065, 5.825], [9.98, 10.101, 7.329], [4.397, 5.188, 6.068], [4.839, 10.163, 9.828], [5.912, 9.182, 9.101], [3.408, 9.039, 13.241], [5.934, 4.643, 5.865], [2.359, 10.478, 5.802], [3.961, 5.355, 7.636], [3.424, 9.337, 5.38], [2.252, 0.192, 7.434], [2.692, 1.472, 5.207], [4.458, 0.77, 8.642], [8.807, 7.499, 6.527], [10.143, 7.243, 7.39], [4.354, 6.725, 5.453], [10.198, 7.599, 9.96], [8.683, 3.359, 10.314], [5.394, 5.411, 11.699], [9.003, 0.622, 8.11], [7.481, 0.161, 7.68], [1.396, 8.5, 11.663], [3.973, 5.032, 24.384], [5.123, 3.281, 24.809], [8.058, 8.601, 20.731], [8.478, 5.233, 17.191], [0.385, 6.892, 18.682], [0.033, 10.194, 19.412], [10.373, 3.291, 24.813], [1.473, 10.239, 21.186], [8.272, 10.1, 15.35], [9.373, 1.515, 19.055], [2.681, 3.288, 24.76], [5.644, 2.332, 13.036], [5.444, 5.032, 22.995], [9.518, 5.361, 19.277], [1.314, 7.687, 16.824], [5.442, 8.534, 22.993], [10.37, 10.29, 24.808], [5.572, 10.26, 19.247], [7.928, 10.288, 24.758], [7.97, 8.538, 22.801], [5.444, 1.535, 22.99], [0.194, 5.527, 16.874], [2.678, 10.285, 24.756], [9.02, 7.207, 17.348], [7.005, 5.194, 15.915], [2.722, 1.54, 22.801], [4.498, 5.771, 20.262], [2.72, 8.539, 22.796], [6.978, 8.445, 18.974], [5.12, 10.284, 24.805], [5.118, 6.782, 24.808], [9.192, 10.355, 20.909], [5.594, 6.768, 19.032], [1.308, 10.29, 23.283], [2.664, 1.595, 20.632], [7.971, 5.036, 22.803], [10.369, 6.787, 24.809], [7.061, 5.311, 18.754], [7.926, 6.791, 24.759], [7.058, 6.773, 21.096], [6.562, 3.284, 23.283], [8.053, 1.624, 20.671], [1.312, 3.291, 23.285], [3.976, 0.121, 20.505], [1.865, 6.855, 21.129], [7.973, 1.54, 22.802], [6.678, 10.217, 21.053], [7.93, 3.288, 24.76], [2.794, 4.944, 20.632], [3.971, 8.533, 24.381], [9.221, 8.537, 24.386], [7.911, 4.878, 20.621], [6.558, 6.784, 23.284], [9.224, 5.037, 24.387], [2.677, 6.789, 24.752], [3.976, 1.534, 24.384], [10.045, 8.092, 14.821], [7.81, 8.793, 16.941], [6.559, 10.286, 23.283], [0.192, 8.539, 22.996], [1.691, 6.402, 14.482], [1.481, 3.311, 21.193], [6.868, 2.451, 15.759], [1.608, 5.293, 19.072], [9.225, 1.54, 24.388], [2.77, 8.68, 20.643], [0.194, 1.543, 22.997], [2.722, 5.034, 22.799], [1.307, 6.788, 23.28], [4.822, 7.063, 17.233], [6.768, 3.313, 21.172], [0.192, 5.038, 22.994], [5.845, 4.027, 14.715], [1.518, 8.686, 19.083], [3.233, 6.774, 12.122], [9.167, 3.355, 17.327], [3.656, 0.624, 14.038], [7.673, 9.009, 13.691], [1.342, 1.294, 19.165], [3.792, 9.937, 15.595], [6.687, 8.02, 15.286], [3.985, 2.459, 15.627], [9.752, 8.043, 19.932], [7.948, 1.427, 17.15], [9.289, 9.884, 17.797], [3.505, 3.154, 19.706], [6.773, 1.469, 19.125], [4.361, 7.667, 15.33], [3.774, 2.73, 17.377], [2.116, 3.146, 17.371], [6.385, 10.208, 17.328], [5.817, 10.311, 13.455], [9.515, 9.4, 11.831], [0.462, 6.826, 15.546], [9.241, 3.319, 20.76], [7.604, 5.363, 12.933], [4.189, 1.185, 18.061], [4.496, 8.424, 19.616], [0.192, 3.346, 19.04]]}, "structure_after_r2SCAN": {"cell_angstrom": [10.5, 10.5, 30.0], "elements": "O O O O O Si Si Si Si O Si Si O O O O O O O O Si Si O O Si Si O O O O Si O O Si Si O O Si O O Si Si Si Si O Si O O O O O O Si Si O O O Si O O O O O Si O O O O O Si O O Hf O Hf Hf Hf Hf O O O O O O O O O O O Hf O O O O O O O O O O O O O O Hf Hf Hf O O O O O Hf Hf Hf O O O O O Hf Hf Hf Hf Hf Hf O Hf O Hf Hf O O O O O Hf Hf O O Hf O O O Ce O O O Ce Ce O O O O O Ce O O O Ce Tc O O O O Tc O O O O Ce", "tags": "011010011110010011100101011000111100001111111011100001110000000000111001221111211121211221222121121212211212212121211212122122221122111121222112111111111111111111111111111", "positions_angstrom": [[1.5, 6.109, 8.522], [9.83, 1.691, 11.89], [4.086, 5.73, 14.515], [9.453, 1.032, 5.195], [9.842, 6.887, 12.193], [4.208, 8.184, 6.2], [9.647, 2.476, 5.99], [9.162, 5.677, 13.076], [10.424, 8.224, 11.488], [3.583, 9.188, 10.455], [8.168, 4.739, 9.36], [3.072, 6.487, 8.389], [7.533, 4.379, 7.891], [9.683, 4.22, 12.624], [8.498, 3.562, 5.576], [2.8, 2.696, 7.514], [2.408, 1.721, 9.848], [0.803, 3.461, 10.782], [6.702, 7.887, 11.884], [9.347, 2.106, 7.553], [7.524, 4.675, 6.305], [9.835, 3.234, 11.363], [7.769, 8.031, 7.634], [3.199, 4.164, 11.067], [6.704, 9.218, 7.664], [0.045, 6.698, 8.816], [9.394, 5.883, 14.64], [3.265, 4.152, 5.43], [8.193, 6.123, 5.92], [9.105, 8.671, 5.394], [2.269, 2.797, 11.082], [4.575, 4.25, 17.295], [9.149, 0.504, 9.69], [6.042, 1.294, 12.206], [9.963, 10.041, 5.706], [0.976, 9.902, 5.187], [5.645, 8.907, 6.479], [2.952, 1.328, 8.379], [5.23, 0.643, 10.975], [2.513, 1.966, 12.443], [6.653, 6.318, 11.591], [2.934, 8.452, 11.798], [9.004, 0.467, 11.277], [3.731, 5.68, 11.176], [9.58, 5.496, 9.216], [2.338, 2.895, 5.957], [7.532, 0.63, 11.912], [3.874, 6.452, 9.77], [7.178, 5.746, 10.158], [3.351, 7.867, 7.553], [0.69, 3.065, 5.825], [9.98, 10.101, 7.329], [4.397, 5.188, 6.068], [4.78, 10.141, 9.808], [5.895, 9.189, 9.1], [3.7, 8.971, 13.109], [5.934, 4.643, 5.865], [2.359, 10.478, 5.802], [3.961, 5.355, 7.636], [3.424, 9.337, 5.38], [2.252, 0.192, 7.434], [2.692, 1.472, 5.207], [4.458, 0.77, 8.642], [8.807, 7.499, 6.527], [10.143, 7.243, 7.39], [4.354, 6.725, 5.453], [10.533, 7.89, 9.908], [8.602, 3.456, 10.291], [5.2, 5.636, 11.859], [9.003, 0.622, 8.11], [7.481, 0.161, 7.68], [1.343, 8.863, 11.945], [3.468, 5.648, 24.25], [4.618, 3.896, 24.675], [7.565, 9.227, 20.609], [7.909, 5.789, 17.122], [-0.096, 7.482, 18.603], [-0.442, 10.807, 19.299], [9.868, 3.906, 24.679], [0.966, 10.847, 21.038], [7.912, 10.401, 15.19], [8.915, 2.103, 18.947], [2.176, 3.904, 24.626], [5.877, 2.825, 12.464], [4.939, 5.648, 22.861], [9.038, 5.977, 19.2], [0.488, 8.42, 16.731], [4.938, 9.149, 22.858], [9.865, 10.905, 24.674], [5.068, 10.844, 19.118], [7.423, 10.904, 24.624], [7.465, 9.153, 22.667], [4.939, 2.151, 22.856], [-0.284, 6.102, 16.845], [2.174, 10.901, 24.621], [8.432, 7.73, 17.164], [6.671, 5.569, 15.627], [2.218, 2.156, 22.666], [3.997, 6.422, 20.284], [2.216, 9.155, 22.662], [6.466, 9.053, 18.871], [4.616, 10.9, 24.671], [4.613, 7.398, 24.674], [8.703, 10.961, 20.791], [5.119, 7.351, 19.044], [0.804, 10.906, 23.148], [2.199, 2.217, 20.486], [7.467, 5.652, 22.669], [9.864, 7.402, 24.675], [6.551, 5.863, 18.664], [7.422, 7.406, 24.624], [6.565, 7.384, 20.958], [6.057, 3.9, 23.149], [7.564, 2.231, 20.539], [0.807, 3.906, 23.15], [3.489, 0.712, 20.401], [1.307, 7.468, 20.974], [7.468, 2.155, 22.668], [6.181, 10.824, 20.927], [7.426, 3.904, 24.626], [2.3, 5.529, 20.513], [3.466, 9.149, 24.247], [8.716, 9.153, 24.252], [7.452, 5.468, 20.522], [6.053, 7.4, 23.15], [8.72, 5.652, 24.253], [2.172, 7.405, 24.617], [3.472, 2.15, 24.25], [9.578, 8.383, 14.475], [7.268, 9.344, 16.851], [6.055, 10.901, 23.149], [-0.312, 9.155, 22.862], [1.46, 7.054, 14.673], [0.966, 3.912, 21.051], [6.577, 2.748, 15.367], [1.145, 5.878, 18.932], [8.72, 2.155, 24.253], [2.272, 9.286, 20.508], [-0.31, 2.159, 22.862], [2.217, 5.65, 22.664], [0.802, 7.404, 23.146], [4.359, 7.32, 17.231], [6.288, 3.914, 21.034], [-0.312, 5.654, 22.86], [5.702, 4.293, 14.283], [1.048, 9.298, 18.94], [2.86, 6.821, 11.92], [8.657, 3.93, 17.253], [3.404, 0.616, 14.018], [7.296, 9.247, 13.611], [0.877, 1.914, 19.008], [3.145, 9.885, 15.49], [6.197, 8.435, 15.238], [3.638, 2.627, 15.368], [9.245, 8.672, 19.779], [7.532, 1.963, 17.066], [8.753, 10.484, 17.686], [3.032, 3.779, 19.624], [6.301, 2.048, 18.977], [3.989, 7.647, 15.239], [3.36, 3.106, 17.052], [1.767, 3.71, 17.09], [5.889, 10.81, 17.168], [5.604, 10.918, 13.522], [9.374, 9.465, 11.793], [0.001, 7.326, 15.482], [8.764, 3.908, 20.62], [7.545, 5.62, 12.788], [3.622, 1.632, 17.937], [3.974, 9.032, 19.429], [-0.256, 3.949, 18.902]]}, "run_times": ["melt and quench of 2 cells with the learned potential PET-MAD, 64 runs (171 atoms): 2,659 to 7,281 s each on 4 vCPUs (AMD EPYC, Intel Xeon).", "r²SCAN relaxation, 127 runs (171 atoms): 703 to 15,956 s each on 16 vCPUs (AMD EPYC, Intel Xeon).", "HSE06 single point, 4 runs (171 atoms): 905 to 3,491 s each on 16 vCPUs (AMD EPYC, Intel Xeon).", "r²SCAN relaxation, with no result as it passed its time limit: 21,604 s on 16 vCPUs (AMD EPYC)."]}